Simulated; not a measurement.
{"formula": "HfNbCr", "space_group": "Imma", "property": "orbital make-up of the electronic states", "method": {"name": "r²SCAN, with Löwdin's projections of the states", "program": "our DFT code", "known_error": "In our tests on 61 crystals, our DFT code and VASP agreed within 0.05 eV on a centre and 1 point on a share nine times in ten, but another choice of orbitals often changes a share by 10 to 60% of itself, and typically moves a centre by 0.1 eV, or by 0.3 for an early metal's d and 0.7 for a metal's p."}, "notes": ["Our DFT code projects the states on free atoms' orbitals, made orthogonal by Löwdin's method, and our own script averages over energy, so counts and shares are approximate.", "A shell's centre is the mean energy of the middle 80% of its filled states, over all its element's atoms, and its marks are the means around their 10% and 90% points. Its count includes its share of the bonds, so a formally empty shell has one too.", "Energies are from the Fermi level, and states are counted down to −17 eV. A shell may have gaps between its marks, so its centre is a mean and needn't be a level. Weight in a distant band can pull a mark far out, and the centre too.", "Densities of states are of both spins, and are converged to about 5%, except beside narrow peaks and in dips. Those at the Fermi level are averaged over about 0.1 eV, so beside a steep edge they take in its tail.", "The rest of the states lies in shells that aren't named, such as most elements' outer s, or in no orbital, as between the atoms. Most metals' empty p shells aren't projected on, so their neighbours' counts and shares take in part of that weight.", "These states are calculated without spin–orbit coupling, which would split Hf 5d.", "The remaining notes are on the crystal's structure and ground state.", "r²SCAN puts the magnetic metals Cr, Fe and Co too low in energy beside many of their compounds, so one that has been made can seem unstable, most of all where that element is among its competing phases.", "r²SCAN can give a metal moments that are too large, or that the real one lacks, and can choose the wrong order."], "structure": {"cell": {"a": 5.303, "b": 5.42, "c": 7.487}, "sites": [["Hf", "4e", 0, 0.25, 0.6221], ["Nb", "4a", 0, 0, 0], ["Cr", "4c", 0.25, 0.25, 0.25]], "relaxed_in": "r²SCAN", "starting_structure": "a calculated one from the Alexandria database"}, "values": {"filled_shells": {"Hf 5d": {"electrons_per_atom": 2.9, "centre_eV": -1.41, "lower_mark_eV": -3.4, "upper_mark_eV": -0.3}, "Nb 4d": {"electrons_per_atom": 4.5, "centre_eV": -1.77, "lower_mark_eV": -3.6, "upper_mark_eV": -0.4}, "Cr 3d": {"electrons_per_atom": 5.0, "centre_eV": -1.81, "lower_mark_eV": -3.2, "upper_mark_eV": -0.5}}, "states_at_the_fermi_level_per_eV_per_atom": 0.84, "mean_states_per_eV_per_atom_in_ranges_from_the_fermi_level": {"−1.5 to 0 eV": 1.36, "−0.3 to 0 eV": 1.04, "0 to 0.3 eV": 0.81, "0 to 1.5 eV": 0.8}, "shares_at_the_fermi_level_percent": {"Hf 5d": 35, "Nb 4d": 26, "Cr 3d": 26, "the rest": 13}, "states_at_the_fermi_level_per_eV_per_atom_of_its_element": {"Hf 5d": 0.88, "Nb 4d": 0.66, "Cr 3d": 0.65}}, "ground_state": {"method": "r²SCAN", "program": "our DFT code", "energy_above_hull_meV_per_atom": 77, "magnetic_order": "antiferromagnetic"}, "notes_on_the_results": {"notes": ["Within 1.5 eV of the Fermi level the density of states, per eV and atom and averaged over about 0.1 eV, is highest (1.74) at −0.45 eV. It stays above half of that from −2.58 to −0.08 eV, which reaches beyond those 1.5 eV. Within 1.5 eV of the Fermi level it is lowest (0.58) at +0.55 eV."]}, "run_times": {"this_property": ["Our DFT code, r²SCAN single point with density of states (12 atoms, 245 k-points, 1,404-point k-mesh for the density of states, spin-polarised): 50 s on 16 vCPUs (AMD EPYC)."]}}